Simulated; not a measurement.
{"formula": "V2CuAl", "space_group": "I4/mmm", "property": "relaxed structure and formation energy", "method": {"name": "r²SCAN", "program": "dft", "known_error": "On magnetic metals in our tests, it missed measured formation enthalpies by 0.08 eV per atom and volumes by 2% on average. Its competing phases and elements may have used any of our builds. Put on one zero, their energies agreed within 0.13 meV per atom in nine of ten, but about one magnetic run in fifty ended in another state."}, "notes": ["A learned potential took the relaxation's first steps, and DFT finished it. No distortion of lower symmetry was looked for, except any that an order of spins or orbitals brings, so the crystal may be unstable against one.", "The hull is built from a list of measured and predicted phases of these elements, in the same method. Most of those were relaxed by a learned potential and then loosely by DFT, which in a few left the potential's cell as it was.", "In our tests the cohesive energies of 22 transition metals missed by 0.4 eV per atom on average, and a compound carries its elements' errors in proportion.", "The states at the Fermi level are averaged over about 0.1 eV.", "The formation energy is relative to bcc V, fcc Cu and fcc Al.", "r²SCAN can give a metal moments that are too large, or that the real one lacks, and can choose the wrong order."], "values": {"formation_energy_eV_per_atom": -0.239, "energy_above_hull_meV_per_atom": 13, "cohesive_energy_eV_per_atom": 4.45, "band_gap_eV": 0.0, "states_at_fermi_level_per_eV_per_atom": 0.5, "unenhanced_sommerfeld_coefficient_mJ_per_K2_per_mol_of_atoms": 1.18, "density_g_per_cm3": 5.95, "volume_Å3_per_atom": 13.44, "magnetic_order": "antiferromagnetic", "kind_of_order_is_decided_in_this_method": true, "net_moment_μB_per_formula_unit": 0.0, "dimensions_of_bonding": 3, "is_polar": false, "nearest_neighbours_Å": {"Cu–Al": 2.54, "V–V": 2.54}, "neighbours": {"V": "4 V at 2.54 Å, 4 Cu at 2.75 Å and 4 Al at 2.75 Å [cuboctahedron]", "Cu": "4 Al at 2.54 Å and 8 V at 2.75 Å [cuboctahedron]", "Al": "4 Cu at 2.54 Å and 8 V at 2.75 Å [cuboctahedron]"}, "shortest_distances_of_other_pairs_Å": {"Cu–Cu": 3.6, "Al–Al": 3.6}, "lowest_mixture_of_other_formulas": [{"formula": "V3Al", "space_group": "Fm-3m", "share_of_atoms": 0.667, "formation_energy_eV_per_atom": -0.278, "structure_is_from": "our own calculations"}, {"formula": "Cu3Al", "space_group": "Pmmn", "share_of_atoms": 0.333, "formation_energy_eV_per_atom": -0.199, "structure_is_from": "the Materials Project"}], "energy_above_that_mixture_meV_per_atom": 13}, "structure": {"cell": {"a": 3.599, "c": 8.298}, "sites": [["V", "4d", 0, 0.5, 0.25], ["Cu", "2a", 0, 0, 0], ["Al", "2b", 0, 0, 0.5]], "relaxed_in": "r²SCAN", "before_relaxation": {"source": "a calculated one from the Alexandria database", "space_group": "I4/mmm", "cell": {"a": 3.573, "c": 8.338}, "sites": [["V", "4d", 0, 0.5, 0.25], ["Cu", "2a", 0, 0, 0], ["Al", "2b", 0, 0, 0.5]]}}, "notes_on_the_results": {"notes": ["Another structure of this formula, one from Alexandria in space group P2_1/m, lies 67 meV per atom above the crystal."]}, "run_times": {"relaxation_and_ground_state": ["The learned potential PET-OMat, first guess at the structure, which DFT may not use (4 atoms): 6 s on 4 vCPUs (AMD EPYC).", "r²SCAN single point, 11 runs: from 7 s (4 atoms, 200 k-points, spin-polarised) to 37 s (8 atoms, 300 k-points, spin-polarised, light settings) on 4 vCPUs (Intel Xeon), summing to 3.4 min.", "r²SCAN relaxation, 4 runs (4 atoms, 864 k-points): from 13 s (6 steps) to 31 s (spin-polarised, 6 steps) on 4 vCPUs (Intel Xeon), summing to 89 s.", "r²SCAN relaxation, 2 runs (4 atoms, 4,000 k-points): 15 s (4 steps) and 16 s (spin-polarised, 5 steps) on 16 vCPUs.", "r²SCAN single point with band energies (4 atoms, 4,000 k-points, bands at 336 k-points, spin-polarised): 26 s on 16 vCPUs (Intel Xeon).", "Together these used 35 vCPU-minutes."]}}